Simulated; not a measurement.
{"material": "amorphous Si₁O₀.₄₄N₁.₀₄ on monolayer MoS₂", "family": "amorphous insulators on monolayer channels", "design": {"channel": "MoS2", "host": "Si", "guest": null, "share": 0.5, "nitrogen": 0.7}, "what": "one periodic stack of amorphous Si₁O₀.₄₄N₁.₀₄ and monolayer MoS₂, with two interfaces", "formula": "Mo12H8N60O26S24Si56", "method": "A stack is periodic, with one perfect trigonal prismatic sheet of 12 formula units between the two faces of a film of the insulator. The film was melted and quenched alone by the learned potential PET-MAD, with every mass set to 25 u, and four hydrogens on each face, which extra anions balance (two H₂O in an oxide). Restraints kept it within 21 Å, the anions apart, and each hydrogen on an anion near its face. That potential, with D3's dispersion, laid the sheet on the film and set the stack's height. Then r²SCAN+rVV10 relaxed its atoms for up to about eight steps at Γ, and r²SCAN at one other k-point lined up the sheet and the film's middle by the potentials at their atoms. The insulator's edges are medians over 5 cells of the glass alone, which PET-MAD quenched and r²SCAN relaxed. They are from PBE0 with 1/ε∞ of exact exchange, in one snapshot of PET-MAD's zero-point and 300 K vibrations. The sheet is cut from the 2H crystal, as r²SCAN+rVV10 relaxes that. Its edges are the free sheet's in HSE06, each moved as spin–orbit coupling moves r²SCAN's. The code is our DFT code, but for the crystal, the spin–orbit shifts and the glass's ε∞, which are VASP's.", "check_against_measurements": {"summary": "This method failed its check, against 20 barriers for holes by photoemission on MoS₂ and WS₂ of one or more layers. A change of insulator was 1.31 eV off (root mean square), where 0.5 was allowed and predicting no change gives 1.28. The values were 1.0 eV off, and the worst, one each of TiO₂ and ZnO, 2.5 eV. Three changes of channel on silica were 0.95 eV off, against 0.57. Six conduction edges by internal photoemission were from 0.4 eV too low to 1.4 eV too high. These figures are from before hydrogen was tethered to the anions in the melt. The channel's gap, which the barrier for electrons subtracts, is unchecked, as are the density, the permittivity and the bonds.", "properties": {}}, "caveats": ["The barriers rest on the dipoles of the film's faces, which the potential and the assumed amount of hydrogen set, and the standard errors leave that out. The potential feels no long-range field, and nothing keeps a film unpolarised. So a stack's barriers are for the film's middle, between faces whose own can differ by 2 eV. An insulator that is grown on a sheet may meet it quite differently, and its screening of the sheet's gap isn't included.", "A stack has a gap if r²SCAN gives it over 0.3 eV at its one k-point. The others are averaged in, and the mean is unsound if they are the majority.", "By our own rule, a cell is partly crystallised if its cations' strongest Bragg peak is over half a perfect crystal's. Glassy ones have 0.15 to 0.4 of it, and some lie between.", "The hybrid's gaps of these glasses can miss those of real films by about 2 eV either way. Silica's is 9.9 eV against a measured 8.9 (Afanas'ev and Stesmans, 2000).", "The quick quench leaves defects in some films, such as molecules of water, or silicon with under four anions."], "this_stack": {"electron_barrier_ev": null, "hole_barrier_ev": null, "r2scan_gap_at_one_k_point_ev": 0.022}, "mean_of_all_stacks": {"electron_barrier_ev": null, "hole_barrier_ev": null, "percent_with_a_gap": 43.75}, "partly_crystallised": false, "strongest_bragg_peak_of_the_cations": 0.175, "closest_pair_across_without_hydrogen": {"atoms": "S–Si", "angstrom": 2.45}, "hydrogens_on_no_anion": 0, "oxygens_with_two_or_more_hydrogens": 0, "silicons_with_under_four_anions": 2, "quench_ps": 13.8, "structure_from_learned_potential": {"lattice_angstrom": [[11.0, 0.0, 0.0], [-5.5, 9.526, 0.0], [0.0, 0.0, 25.645]], "sites_fractional": [["Mo", 0.2252, 0.7105, 0.0637], ["S", 0.8941, 0.3752, 0.0046], ["S", 0.8911, 0.3741, 0.1255], ["Mo", 0.3927, 0.0429, 0.0638], ["S", 0.0579, 0.7082, 0.0033], ["S", 0.0587, 0.7089, 0.1245], ["Mo", 0.2265, 0.2095, 0.0658], ["S", 0.892, 0.8749, 0.0031], ["S", 0.8912, 0.8755, 0.1245], ["Mo", 0.3941, 0.5423, 0.0654], ["S", 0.0612, 0.2109, 0.0052], ["S", 0.0593, 0.2078, 0.1266], ["Mo", 0.5586, 0.8743, 0.0631], ["S", 0.2259, 0.5407, 0.005], ["S", 0.2296, 0.5425, 0.1269], ["Mo", 0.5617, 0.3764, 0.0649], ["S", 0.2248, 0.0432, 0.0044], ["S", 0.2255, 0.0408, 0.1251], ["Mo", 0.7262, 0.7087, 0.0638], ["S", 0.3937, 0.3769, 0.0056], ["S", 0.3918, 0.376, 0.1272], ["Mo", 0.8922, 0.0412, 0.0641], ["S", 0.558, 0.7058, 0.0028], ["S", 0.5605, 0.7103, 0.1246], ["Mo", 0.7254, 0.2078, 0.0642], ["S", 0.3913, 0.8755, 0.0025], ["S", 0.3934, 0.8768, 0.1235], ["Mo", 0.8931, 0.5421, 0.065], ["S", 0.5599, 0.2101, 0.0036], ["S", 0.5593, 0.2081, 0.1249], ["Mo", 0.0576, 0.8749, 0.0642], ["S", 0.7283, 0.5429, 0.0052], ["S", 0.7274, 0.5441, 0.1255], ["Mo", 0.0597, 0.3747, 0.0662], ["S", 0.7263, 0.0418, 0.003], ["S", 0.7245, 0.0406, 0.1243], ["N", 0.6568, 0.8864, 0.5071], ["O", 0.7194, 0.3083, 0.7615], ["O", 0.3019, 0.3363, 0.5489], ["Si", 0.058, 0.7265, 0.2616], ["Si", 0.068, 0.9644, 0.4549], ["O", 0.3392, 0.1525, 0.6988], ["N", 0.0786, 0.6301, 0.4955], ["N", 0.8866, 0.2238, 0.5133], ["Si", 0.6466, 0.21, 0.3781], ["Si", 0.986, 0.4212, 0.632], ["Si", 0.3827, 0.6976, 0.7512], ["N", 0.9105, 0.9021, 0.4917], ["O", 0.416, 0.9184, 0.3198], ["O", 0.8129, 0.9648, 0.8116], ["Si", 0.1466, 0.9157, 0.8077], ["Si", 0.5012, 0.8556, 0.4762], ["Si", 0.88, 0.7807, 0.5408], ["N", 0.05, 0.2662, 0.4205], ["Si", 0.7546, 0.7132, 0.6589], ["O", 0.5755, 0.5869, 0.3327], ["N", 0.8269, 0.0377, 0.4221], ["Si", 0.0467, 0.3631, 0.8194], ["N", 0.2099, 0.0918, 0.8061], ["N", 0.1457, 0.4338, 0.245], ["Si", 0.8113, 0.1361, 0.2984], ["N", 0.3733, 0.7397, 0.686], ["N", 0.0801, 0.5137, 0.8569], ["Si", 0.2249, 0.17, 0.5365], ["O", 0.0651, 0.1215, 0.5508], ["Si", 0.1481, 0.9254, 0.6066], ["N", 0.0294, 0.057, 0.8819], ["O", 0.2617, 0.3043, 0.6488], ["O", 0.25, 0.7089, 0.5885], ["O", 0.5737, 0.2998, 0.8473], ["Si", 0.8304, 0.2734, 0.7304], ["Si", 0.6812, 0.739, 0.3595], ["N", 0.4838, 0.8303, 0.7883], ["O", 0.8013, 0.6148, 0.2957], ["Si", 0.886, 0.2095, 0.4506], ["N", 0.4737, 0.507, 0.8499], ["Si", 0.3636, 0.4373, 0.7981], ["Si", 0.7678, 0.8947, 0.4591], ["O", 0.8913, 0.5587, 0.4079], ["Si", 0.0734, 0.869, 0.6939], ["Si", 0.5964, 0.6072, 0.732], ["Si", 0.2442, 0.7246, 0.4724], ["N", 0.0847, 0.7568, 0.3299], ["N", 0.1903, 0.3333, 0.8216], ["N", 0.0408, 0.8083, 0.5638], ["Si", 0.868, 0.4213, 0.3782], ["Si", 0.5452, 0.9307, 0.3568], ["O", 0.6557, 0.5466, 0.6826], ["N", 0.0665, 0.3389, 0.6002], ["N", 0.3302, 0.2493, 0.8957], ["N", 0.8993, 0.7568, 0.7023], ["N", 0.9932, 0.3737, 0.7564], ["N", 0.751, 0.7845, 0.8849], ["Si", 0.1566, 0.6526, 0.3519], ["N", 0.4004, 0.5136, 0.2471], ["Si", 0.0945, 0.343, 0.3615], ["N", 0.2235, 0.8016, 0.2342], ["Si", 0.229, 0.7138, 0.6522], ["O", 0.4101, 0.3279, 0.7718], ["Si", 0.9753, 0.104, 0.3858], ["O", 0.904, 0.2236, 0.8403], ["O", 0.4873, 0.8263, 0.2369], ["N", 0.6544, 0.5107, 0.903], ["Si", 0.1404, 0.6668, 0.8204], ["N", 0.6689, 0.0945, 0.3382], ["N", 0.7984, 0.2805, 0.4172], ["N", 0.2429, 0.8458, 0.8354], ["N", 0.6326, 0.7495, 0.6875], ["N", 0.3694, 0.6917, 0.5003], ["Si", 0.3529, 0.808, 0.2718], ["N", 0.5259, 0.8681, 0.414], ["Si", 0.9988, 0.4283, 0.2669], ["N", 0.9463, 0.5437, 0.2513], ["O", 0.2138, 0.6809, 0.4104], ["Si", 0.764, 0.4578, 0.2797], ["Si", 0.5652, 0.5527, 0.2682], ["Si", 0.0121, 0.8455, 0.367], ["N", 0.4477, 0.0904, 0.7785], ["Si", 0.8819, 0.6972, 0.77], ["N", 0.9844, 0.8222, 0.2395], ["Si", 0.9541, 0.1839, 0.5619], ["Si", 0.3822, 0.692, 0.566], ["Si", 0.3469, 0.1604, 0.7628], ["N", 0.6232, 0.0782, 0.835], ["N", 0.2369, 0.0807, 0.4826], ["O", 0.7789, 0.1137, 0.7463], ["N", 0.3751, 0.5648, 0.6073], ["Si", 0.8885, 0.9073, 0.8514], ["O", 0.1667, 0.9029, 0.7448], ["Si", 0.7011, 0.8922, 0.5733], ["N", 0.0251, 0.4628, 0.3428], ["N", 0.0911, 0.5572, 0.6728], ["Si", 0.8371, 0.7664, 0.274], ["N", 0.7288, 0.3659, 0.3373], ["O", 0.6952, 0.7496, 0.4217], ["Si", 0.9899, 0.6303, 0.5498], ["O", 0.8506, 0.3122, 0.6678], ["N", 0.0863, 0.0004, 0.653], ["Si", 0.064, 0.5426, 0.7382], ["N", 0.3613, 0.9086, 0.4817], ["N", 0.2746, 0.6574, 0.3069], ["O", 0.2746, 0.0989, 0.5888], ["Si", 0.7718, 0.0843, 0.81], ["N", 0.8551, 0.83, 0.3368], ["Si", 0.2631, 0.4338, 0.2017], ["N", 0.681, 0.7279, 0.245], ["N", 0.9919, 0.6262, 0.7748], ["N", 0.9671, 0.1805, 0.3279], ["Si", 0.4992, 0.3773, 0.8774], ["Si", 0.2818, 0.5063, 0.2942], ["Si", 0.6046, 0.2095, 0.806], ["N", 0.9686, 0.8322, 0.8157], ["N", 0.4262, 0.5624, 0.7496], ["Si", 0.1829, 0.186, 0.8532], ["N", 0.8496, 0.6238, 0.5126], ["Si", 0.2408, 0.1523, 0.6542], ["Si", 0.3763, 0.0562, 0.4543], ["N", 0.4949, 0.1526, 0.4121], ["N", 0.259, 0.4125, 0.3457], ["O", 0.8235, 0.0468, 0.5928], ["N", 0.6106, 0.4295, 0.2488], ["O", 0.608, 0.8289, 0.3261], ["Si", 0.2482, 0.3943, 0.6007], ["N", 0.181, 0.8376, 0.6527], ["Si", 0.4486, 0.9485, 0.8093], ["N", 0.7741, 0.7776, 0.5919], ["Si", 0.6337, 0.848, 0.2595], ["N", 0.0686, 0.0183, 0.3908], ["N", 0.8446, 0.2739, 0.2575], ["N", 0.0441, 0.8096, 0.4302], ["N", 0.5349, 0.8221, 0.5967], ["O", 0.9391, 0.5046, 0.5903], ["Si", 0.49, 0.7164, 0.651], ["O", 0.7645, 0.005, 0.2561], ["Si", 0.6552, 0.6298, 0.8552], ["Si", 0.9557, 0.6503, 0.4594], ["N", 0.7048, 0.6278, 0.7856], ["N", 0.2158, 0.619, 0.7723], ["H", 0.8305, 0.2463, 0.2191], ["H", 0.5374, 0.3396, 0.2319], ["H", 0.2431, 0.8625, 0.2023], ["H", 0.0391, 0.9145, 0.2208], ["H", 0.9985, 0.0874, 0.9141], ["H", 0.3272, 0.1629, 0.9115], ["H", 0.7371, 0.4954, 0.9072], ["H", 0.02, 0.4935, 0.8892]]}, "structure_after_r2scan": {"lattice_angstrom": [[11.0, 0.0, 0.0], [-5.5, 9.526, 0.0], [0.0, 0.0, 25.645]], "sites_fractional": [["Mo", 0.2621, 0.7521, 0.063], ["S", 0.9303, 0.4183, 0.0028], ["S", 0.9266, 0.4159, 0.1244], ["Mo", 0.4289, 0.0856, 0.0631], ["S", 0.0948, 0.7514, 0.0023], ["S", 0.0937, 0.751, 0.1235], ["Mo", 0.2619, 0.2516, 0.0644], ["S", 0.9261, 0.9163, 0.0029], ["S", 0.9269, 0.9188, 0.1244], ["Mo", 0.4289, 0.5845, 0.0649], ["S", 0.0971, 0.2532, 0.0029], ["S", 0.098, 0.2524, 0.1263], ["Mo", 0.5938, 0.9174, 0.0627], ["S", 0.2624, 0.5839, 0.0035], ["S", 0.2635, 0.583, 0.127], ["Mo", 0.5962, 0.4186, 0.0637], ["S", 0.2598, 0.0834, 0.0034], ["S", 0.2616, 0.0831, 0.1248], ["Mo", 0.7608, 0.7505, 0.064], ["S", 0.4289, 0.4191, 0.0036], ["S", 0.4265, 0.4166, 0.1261], ["Mo", 0.9284, 0.0852, 0.063], ["S", 0.5941, 0.7494, 0.0025], ["S", 0.596, 0.7537, 0.1244], ["Mo", 0.7619, 0.2504, 0.0628], ["S", 0.4271, 0.918, 0.0018], ["S", 0.4291, 0.92, 0.1238], ["Mo", 0.9289, 0.5844, 0.0639], ["S", 0.5956, 0.253, 0.0021], ["S", 0.5962, 0.2507, 0.1243], ["Mo", 0.0933, 0.9175, 0.0636], ["S", 0.7632, 0.5856, 0.0038], ["S", 0.7628, 0.5849, 0.1253], ["Mo", 0.0964, 0.4176, 0.0649], ["S", 0.7617, 0.0836, 0.0016], ["S", 0.7606, 0.0839, 0.1238], ["N", 0.6488, 0.8768, 0.5073], ["O", 0.7058, 0.2923, 0.7621], ["O", 0.2923, 0.3261, 0.5498], ["Si", 0.0544, 0.7207, 0.2617], ["Si", 0.0602, 0.954, 0.456], ["O", 0.3267, 0.1413, 0.6994], ["N", 0.0693, 0.6174, 0.4959], ["N", 0.8774, 0.2128, 0.5137], ["Si", 0.6407, 0.2023, 0.3775], ["Si", 0.9748, 0.4103, 0.6325], ["Si", 0.3696, 0.6833, 0.751], ["N", 0.9029, 0.8927, 0.4922], ["O", 0.4112, 0.9113, 0.321], ["O", 0.7977, 0.9485, 0.8132], ["Si", 0.1345, 0.903, 0.8084], ["Si", 0.4923, 0.8435, 0.4762], ["Si", 0.8708, 0.77, 0.5409], ["N", 0.0441, 0.2605, 0.4209], ["Si", 0.745, 0.7028, 0.6588], ["O", 0.5707, 0.5796, 0.333], ["N", 0.8222, 0.0309, 0.4232], ["Si", 0.033, 0.3496, 0.8204], ["N", 0.1953, 0.0784, 0.8067], ["N", 0.1431, 0.4301, 0.2437], ["Si", 0.8069, 0.1282, 0.2981], ["N", 0.3638, 0.7303, 0.6869], ["N", 0.0657, 0.4995, 0.8583], ["Si", 0.2163, 0.1601, 0.5372], ["O", 0.0558, 0.1111, 0.5511], ["Si", 0.1384, 0.9147, 0.6073], ["N", 0.0186, 0.0456, 0.8829], ["O", 0.2483, 0.2923, 0.6497], ["O", 0.2394, 0.6964, 0.5889], ["O", 0.5628, 0.2845, 0.8493], ["Si", 0.8179, 0.2585, 0.7309], ["Si", 0.6766, 0.732, 0.3598], ["N", 0.4677, 0.8136, 0.791], ["O", 0.7973, 0.608, 0.2957], ["Si", 0.8793, 0.202, 0.4504], ["N", 0.463, 0.4966, 0.8495], ["Si", 0.3505, 0.4252, 0.798], ["Si", 0.7603, 0.8854, 0.4595], ["O", 0.8857, 0.5504, 0.4074], ["Si", 0.0629, 0.8573, 0.6942], ["Si", 0.5839, 0.5954, 0.7309], ["Si", 0.2347, 0.7117, 0.4729], ["N", 0.0799, 0.7496, 0.3302], ["N", 0.1777, 0.3216, 0.8223], ["N", 0.0312, 0.7974, 0.5645], ["Si", 0.8625, 0.4137, 0.3775], ["Si", 0.5413, 0.9237, 0.3572], ["O", 0.6448, 0.5353, 0.6822], ["N", 0.0554, 0.3286, 0.6002], ["N", 0.3222, 0.2395, 0.8951], ["N", 0.8888, 0.7442, 0.7028], ["N", 0.98, 0.3595, 0.7571], ["N", 0.7336, 0.7728, 0.8837], ["Si", 0.1508, 0.6446, 0.3521], ["N", 0.3974, 0.5086, 0.2478], ["Si", 0.0871, 0.3352, 0.3613], ["N", 0.2214, 0.7975, 0.2355], ["Si", 0.2189, 0.7029, 0.6525], ["O", 0.3973, 0.3145, 0.7737], ["Si", 0.9706, 0.0964, 0.3865], ["O", 0.8906, 0.209, 0.8414], ["O", 0.4829, 0.8198, 0.2376], ["N", 0.6522, 0.504, 0.898], ["Si", 0.128, 0.6526, 0.8213], ["N", 0.6646, 0.0868, 0.3379], ["N", 0.7927, 0.2732, 0.4168], ["N", 0.2333, 0.8334, 0.8352], ["N", 0.6223, 0.7387, 0.6876], ["N", 0.361, 0.6803, 0.5005], ["Si", 0.3494, 0.8014, 0.273], ["N", 0.524, 0.8587, 0.4142], ["Si", 0.9942, 0.4216, 0.2657], ["N", 0.9421, 0.5375, 0.2509], ["O", 0.2057, 0.6686, 0.4107], ["Si", 0.7597, 0.4516, 0.2791], ["Si", 0.5617, 0.5465, 0.2684], ["Si", 0.0069, 0.8376, 0.3677], ["N", 0.433, 0.0765, 0.7796], ["Si", 0.8713, 0.685, 0.7698], ["N", 0.9794, 0.8149, 0.2392], ["Si", 0.9452, 0.1726, 0.5629], ["Si", 0.3724, 0.6806, 0.5661], ["Si", 0.3327, 0.1473, 0.7632], ["N", 0.6077, 0.0615, 0.8353], ["N", 0.2296, 0.0705, 0.4837], ["O", 0.7667, 0.0988, 0.7476], ["N", 0.3648, 0.5541, 0.6083], ["Si", 0.8799, 0.8966, 0.8522], ["O", 0.1544, 0.8917, 0.7457], ["Si", 0.6915, 0.8808, 0.5735], ["N", 0.0193, 0.4546, 0.3421], ["N", 0.0811, 0.5452, 0.6734], ["Si", 0.8326, 0.7596, 0.2741], ["N", 0.7234, 0.3578, 0.3364], ["O", 0.6908, 0.7408, 0.4219], ["Si", 0.9808, 0.6195, 0.55], ["O", 0.8394, 0.2994, 0.6684], ["N", 0.0743, 0.988, 0.6534], ["Si", 0.052, 0.5289, 0.7386], ["N", 0.3534, 0.896, 0.4801], ["N", 0.2709, 0.6505, 0.3079], ["O", 0.2647, 0.0893, 0.5899], ["Si", 0.7584, 0.0705, 0.8114], ["N", 0.8501, 0.8225, 0.3371], ["Si", 0.2659, 0.4411, 0.2001], ["N", 0.6767, 0.7208, 0.245], ["N", 0.9823, 0.6154, 0.7753], ["N", 0.9614, 0.1721, 0.3285], ["Si", 0.4902, 0.3675, 0.8766], ["Si", 0.2765, 0.4991, 0.2942], ["Si", 0.591, 0.1945, 0.8066], ["N", 0.9564, 0.8175, 0.8175], ["N", 0.4143, 0.5493, 0.7492], ["Si", 0.1723, 0.1753, 0.8538], ["N", 0.8414, 0.6139, 0.5125], ["Si", 0.2278, 0.1404, 0.6546], ["Si", 0.3681, 0.0455, 0.4542], ["N", 0.4881, 0.1384, 0.4115], ["N", 0.2507, 0.4012, 0.3448], ["O", 0.8138, 0.036, 0.593], ["N", 0.607, 0.4235, 0.2479], ["O", 0.6044, 0.8221, 0.3261], ["Si", 0.2381, 0.3839, 0.6013], ["N", 0.1722, 0.8276, 0.6535], ["Si", 0.4302, 0.9331, 0.8108], ["N", 0.7643, 0.7665, 0.5922], ["Si", 0.6295, 0.8407, 0.2595], ["N", 0.0618, 0.0095, 0.392], ["N", 0.8413, 0.2661, 0.2568], ["N", 0.0374, 0.7998, 0.4307], ["N", 0.5253, 0.811, 0.5966], ["O", 0.9274, 0.4936, 0.5911], ["Si", 0.4798, 0.7061, 0.6511], ["O", 0.7604, 0.9973, 0.2558], ["Si", 0.6424, 0.6178, 0.8515], ["Si", 0.9477, 0.6398, 0.4595], ["N", 0.6939, 0.6193, 0.7845], ["N", 0.2036, 0.6043, 0.7735], ["H", 0.8232, 0.2361, 0.2188], ["H", 0.5317, 0.3314, 0.2329], ["H", 0.2419, 0.8526, 0.202], ["H", 0.0347, 0.9071, 0.2203], ["H", 0.9857, 0.0772, 0.9144], ["H", 0.3215, 0.1523, 0.909], ["H", 0.7356, 0.4912, 0.9044], ["H", 0.0064, 0.4793, 0.8908]]}, "definitions": "The barrier for holes is the channel's valence edge less the insulator's, and that for electrons is the insulator's conduction edge less the channel's. By our own rule, the glass's valence edge passes over one filled level for every 20 anions, which in oxides usually puts it 0.2 to 0.7 eV under the highest, and with nitrogen can put it further. Its conduction edge passes over up to as many empty levels that are spread over fewer than ten atoms.", "notes_on_the_results": {"why_null": "Most of this design's stacks have no gap, so charge can cross their interfaces and pin the line-up. The mean barriers are left null, as are those of each stack with no gap."}, "run_times": ["r²SCAN and HSE06 on the channel in our DFT code, 2 runs (3 to 12 atoms): 8 to 30 s each on 16 vCPUs (AMD EPYC, Intel Xeon).", "melt, quench and vibrations of the glass with PET-MAD, 6 runs (129 atoms): 2,822 to 3,154 s each on 4 vCPUs (AMD EPYC).", "r²SCAN relaxation of the glass in our DFT code, 5 runs (129 atoms): 83 to 142 s each on 16 vCPUs (AMD EPYC, Intel Xeon).", "levels of the glass in our DFT code, once with HSE06 and twice with dielectric-dependent PBE0, 5 runs (129 atoms): 141 to 441 s each on 16 vCPUs (AMD EPYC, Intel Xeon).", "r²SCAN relaxation of the glass in our DFT code, with no result: 363 s on 16 vCPUs (Intel Xeon).", "melt and quench of the film with PET-MAD, 16 runs (150 atoms): 1,749 to 3,215 s each on 4 vCPUs (AMD EPYC).", "relaxation of the sheet on the film with PET-MAD and D3, 16 runs (186 atoms): 266 to 916 s each on 4 vCPUs (AMD EPYC, Intel Xeon).", "r²SCAN+rVV10 relaxation of the stack in our DFT code, 16 runs (186 atoms): 59 to 168 s each on 16 vCPUs (AMD EPYC)."]}